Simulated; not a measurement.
{"series": "Ions by the loss of Br from LaBrₙ, in the gas", "what_changes": "the number of Br ligands, n", "about": "These values are gathered from the members' own records, and the series may have further members that aren't given here. A pair of members is compared in the methods that have both. The methods disagree on it if two put it in opposite orders, each by more than any stated margin, and it's otherwise too close to tell if one is within that margin. Signs are counted likewise. A percentage is null where the mean size is within the margin. Agreement between methods doesn't show that they're right.", "quantities": [{"quantity": "the threshold at 0 K of dissociative attachment, with the electron on what is lost, in eV", "methods_and_checks": ["A threshold is the least energy that an electron has to bring for the parts at rest, with no barrier or resonance calculated, and a negative one means that the step gives out energy. Single points in PySCF, in a triple-zeta basis with diffuse functions (quadruple zeta for CCSD(T)), on ωB97X-D3(BJ) structures, with a shared spin–orbit shift and, unless the value is vertical, zero-point energy. A member may never have been made. Each ion has the lowest form that any start reached. Other isomers weren't searched for, and may lie lower. Thresholds of attachment aren't checked against measurements."], "members": [{"member": "e⁻ + LaBr → La + Br⁻", "note": "The methods disagree on the spin of LaBr: the triplet is lower in r²SCAN-D4, by up to 0.03 eV. The relaxed LaBr is taken as the singlet in every method. The spin–orbit shift, which is only rough for a transition metal's ions, is 0.10 eV for this value. Its own record has more doubts.", "ωB97M-V": 1.14, "PBE0-D3(BJ)": 1.2, "r²SCAN-D4": 1.17, "B2GP-PLYP-D3(BJ)": 1.37, "CCSD(T)": 1.08}, {"member": "e⁻ + LaBr2 → LaBr + Br⁻", "note": "The methods disagree on the spin of LaBr: the triplet is lower in r²SCAN-D4, by up to 0.03 eV. The relaxed LaBr is taken as the singlet in every method. In ωB97M-V, LaBr is a mixture of spins (⟨S²⟩ is 0.35, against 0.00 for a pure singlet), and no energy is corrected for that.", "ωB97M-V": 1.23, "PBE0-D3(BJ)": 1.31, "r²SCAN-D4": 1.27, "B2GP-PLYP-D3(BJ)": 1.43, "CCSD(T)": 1.22}, {"member": "e⁻ + LaBr3 → LaBr2 + Br⁻", "ωB97M-V": 1.46, "PBE0-D3(BJ)": 1.37, "r²SCAN-D4": 1.34, "B2GP-PLYP-D3(BJ)": 1.39, "CCSD(T)": 1.39}], "agreement": {"margin": 0.05, "all methods": {"on_each_member's_sign": {"agree": 3, "disagree": 0}, "on_each_pair's_order": {"agree": 1, "disagree": 0, "too_close_to_tell": 2}}, "PBE0-D3(BJ) against ωB97M-V": {"on_each_member's_sign": {"agree": 3, "disagree": 0}, "on_each_pair's_order": {"agree": 3, "disagree": 0}, "mean_difference": 0.0167, "mean_absolute_difference_as_percent_of_the_mean_size": 6.0, "mean_absolute_difference_in_changes_between_members_as_percent_of_their_mean_size": 53.1}, "r²SCAN-D4 against ωB97M-V": {"on_each_member's_sign": {"agree": 3, "disagree": 0}, "on_each_pair's_order": {"agree": 3, "disagree": 0}, "mean_difference": -0.0167, "mean_absolute_difference_as_percent_of_the_mean_size": 5.0, "mean_absolute_difference_in_changes_between_members_as_percent_of_their_mean_size": 50.0}, "B2GP-PLYP-D3(BJ) against ωB97M-V": {"on_each_member's_sign": {"agree": 3, "disagree": 0}, "on_each_pair's_order": {"agree": 1, "disagree": 0, "too_close_to_tell": 2}, "mean_difference": 0.12, "mean_absolute_difference_as_percent_of_the_mean_size": 13.1, "mean_absolute_difference_in_changes_between_members_as_percent_of_their_mean_size": 93.8}, "CCSD(T) against ωB97M-V": {"on_each_member's_sign": {"agree": 3, "disagree": 0}, "on_each_pair's_order": {"agree": 3, "disagree": 0}, "mean_difference": -0.0467, "mean_absolute_difference_as_percent_of_the_mean_size": 3.7, "mean_absolute_difference_in_changes_between_members_as_percent_of_their_mean_size": 18.8}}}, {"quantity": "the threshold at 0 K of dissociative ionisation, in eV", "methods_and_checks": ["A threshold is the least energy that an electron has to bring for the parts at rest, with no barrier or resonance calculated, and a negative one means that the step gives out energy. Single points in PySCF, in a triple-zeta basis with diffuse functions (quadruple zeta for CCSD(T)), on ωB97X-D3(BJ) structures, with a shared spin–orbit shift and, unless the value is vertical, zero-point energy. A member may never have been made. Each ion has the lowest form that any start reached. Other isomers weren't searched for, and may lie lower. The check that follows covers only the members that are marked as within it. On 16 measured thresholds of dissociative ionisation (of halomethanes, three hydrides and three carbonyls), ωB97M-V is off by a mean of 0.25 eV (2.1%), which passes the limit of 3% that was set beforehand, as do its trends."], "members": [{"member": "e⁻ + LaBr → La⁺ + Br + 2 e⁻", "note": "The methods disagree on the spin of LaBr: the triplet is lower in r²SCAN-D4, by up to 0.03 eV. The relaxed LaBr is taken as the singlet in every method. The spin–orbit shift, which is only rough for a transition metal's ions, is 0.17 eV for this value. Its own record has more doubts.", "ωB97M-V": 9.87, "PBE0-D3(BJ)": 9.96, "r²SCAN-D4": 10.03, "B2GP-PLYP-D3(BJ)": 10.19, "CCSD(T)": 10.01}, {"member": "e⁻ + LaBr2 → LaBr⁺ + Br + 2 e⁻", "ωB97M-V": 10.08, "PBE0-D3(BJ)": 10.23, "r²SCAN-D4": 10.31, "B2GP-PLYP-D3(BJ)": 10.35, "CCSD(T)": 10.22}, {"member": "e⁻ + LaBr3 → LaBr2⁺ + Br + 2 e⁻", "ωB97M-V": 10.58, "PBE0-D3(BJ)": 10.57, "r²SCAN-D4": 10.61, "B2GP-PLYP-D3(BJ)": 10.57, "CCSD(T)": 10.61}], "agreement": {"margin": 0.05, "all methods": {"on_each_member's_sign": {"agree": 3, "disagree": 0}, "on_each_pair's_order": {"agree": 3, "disagree": 0}}, "PBE0-D3(BJ) against ωB97M-V": {"on_each_member's_sign": {"agree": 3, "disagree": 0}, "on_each_pair's_order": {"agree": 3, "disagree": 0}, "mean_difference": 0.0767, "mean_absolute_difference_as_percent_of_the_mean_size": 0.8, "mean_absolute_difference_in_changes_between_members_as_percent_of_their_mean_size": 22.5}, "r²SCAN-D4 against ωB97M-V": {"on_each_member's_sign": {"agree": 3, "disagree": 0}, "on_each_pair's_order": {"agree": 3, "disagree": 0}, "mean_difference": 0.14, "mean_absolute_difference_as_percent_of_the_mean_size": 1.4, "mean_absolute_difference_in_changes_between_members_as_percent_of_their_mean_size": 28.2}, "B2GP-PLYP-D3(BJ) against ωB97M-V": {"on_each_member's_sign": {"agree": 3, "disagree": 0}, "on_each_pair's_order": {"agree": 3, "disagree": 0}, "mean_difference": 0.193, "mean_absolute_difference_as_percent_of_the_mean_size": 2.0, "mean_absolute_difference_in_changes_between_members_as_percent_of_their_mean_size": 46.5}, "CCSD(T) against ωB97M-V": {"on_each_member's_sign": {"agree": 3, "disagree": 0}, "on_each_pair's_order": {"agree": 3, "disagree": 0}, "mean_difference": 0.103, "mean_absolute_difference_as_percent_of_the_mean_size": 1.0, "mean_absolute_difference_in_changes_between_members_as_percent_of_their_mean_size": 15.5}}}, {"quantity": "the threshold at 0 K of dissociative attachment, with the electron on what remains, in eV", "methods_and_checks": ["A threshold is the least energy that an electron has to bring for the parts at rest, with no barrier or resonance calculated, and a negative one means that the step gives out energy. Single points in PySCF, in a triple-zeta basis with diffuse functions (quadruple zeta for CCSD(T)), on ωB97X-D3(BJ) structures, with a shared spin–orbit shift and, unless the value is vertical, zero-point energy. A member may never have been made. Each ion has the lowest form that any start reached. Other isomers weren't searched for, and may lie lower. Thresholds of attachment aren't checked against measurements."], "members": [{"member": "e⁻ + LaBr → La⁻ + Br", "note": "The methods disagree on the spin of LaBr: the triplet is lower in r²SCAN-D4, by up to 0.03 eV. The relaxed LaBr is taken as the singlet in every method. The spin–orbit shift, which is only rough for a transition metal's ions, is 0.15 eV for this value. Its own record has more doubts.", "ωB97M-V": 4.16, "PBE0-D3(BJ)": 4.05, "r²SCAN-D4": 4.08, "B2GP-PLYP-D3(BJ)": 4.31, "CCSD(T)": 3.94}, {"member": "e⁻ + LaBr2 → LaBr⁻ + Br", "note": "In the reference determinant of B2GP-PLYP-D3(BJ), LaBr⁻ is a mixture of spins (⟨S²⟩ is 1.09, against 0.75 for a pure doublet), which makes B2GP-PLYP-D3(BJ) less sure.", "ωB97M-V": 3.52, "PBE0-D3(BJ)": 3.6, "r²SCAN-D4": 3.66, "B2GP-PLYP-D3(BJ)": 3.74, "CCSD(T)": 3.35}, {"member": "e⁻ + LaBr3 → LaBr2⁻ + Br", "ωB97M-V": 3.28, "PBE0-D3(BJ)": 3.42, "r²SCAN-D4": 3.36, "B2GP-PLYP-D3(BJ)": 3.26, "CCSD(T)": 3.09}], "agreement": {"margin": 0.05, "all methods": {"on_each_member's_sign": {"agree": 3, "disagree": 0}, "on_each_pair's_order": {"agree": 3, "disagree": 0}}, "PBE0-D3(BJ) against ωB97M-V": {"on_each_member's_sign": {"agree": 3, "disagree": 0}, "on_each_pair's_order": {"agree": 3, "disagree": 0}, "mean_difference": 0.0367, "mean_absolute_difference_as_percent_of_the_mean_size": 3.0, "mean_absolute_difference_in_changes_between_members_as_percent_of_their_mean_size": 28.4}, "r²SCAN-D4 against ωB97M-V": {"on_each_member's_sign": {"agree": 3, "disagree": 0}, "on_each_pair's_order": {"agree": 3, "disagree": 0}, "mean_difference": 0.0467, "mean_absolute_difference_as_percent_of_the_mean_size": 2.7, "mean_absolute_difference_in_changes_between_members_as_percent_of_their_mean_size": 25.0}, "B2GP-PLYP-D3(BJ) against ωB97M-V": {"on_each_member's_sign": {"agree": 3, "disagree": 0}, "on_each_pair's_order": {"agree": 3, "disagree": 0}, "mean_difference": 0.117, "mean_absolute_difference_as_percent_of_the_mean_size": 3.6, "mean_absolute_difference_in_changes_between_members_as_percent_of_their_mean_size": 27.3}, "CCSD(T) against ωB97M-V": {"on_each_member's_sign": {"agree": 3, "disagree": 0}, "on_each_pair's_order": {"agree": 3, "disagree": 0}, "mean_difference": -0.193, "mean_absolute_difference_as_percent_of_the_mean_size": 5.3, "mean_absolute_difference_in_changes_between_members_as_percent_of_their_mean_size": 5.7}}}]}